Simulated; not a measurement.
{"formula": "Ca3Ag5F12", "space_group": "P-62m", "property": "relaxed structure and formation energy", "method": {"name": "r²SCAN", "program": "dft", "known_error": "On oxides and halides in our tests, it missed measured formation enthalpies by 0.07 eV per atom and volumes by 1% on average. Its competing phases and elements may have used any of our builds. Put on one zero, their energies agreed within 0.13 meV per atom in nine of ten, but about one magnetic run in fifty ended in another state."}, "notes": ["A learned potential took the relaxation's first steps, and DFT finished it. No distortion of lower symmetry was looked for, except any that an order of spins or orbitals brings, so the crystal may be unstable against one.", "The hull is built from a list of measured and predicted phases of these elements, in the same method. Most of those were relaxed by a learned potential and then loosely by DFT, which in a few left the potential's cell as it was.", "In our tests the cohesive energies of 22 transition metals missed by 0.4 eV per atom on average, and a compound carries its elements' errors in proportion.", "A label such as Ag1 counts that element's sites, in the structure's order.", "The formation energy is relative to fcc Ag, fcc Ca and F₂ molecules.", "Our list of phases has no other structure of this formula, so none was compared.", "Without a U, r²SCAN can turn an insulating oxide or halide with moments into a metal.", "r²SCAN can give a metal moments that are too large, or that the real one lacks, and can choose the wrong order."], "caution": "Some of these results are doubtful; see the notes after them.", "values": {"formation_energy_eV_per_atom": -2.485, "energy_above_hull_meV_per_atom": 91, "cohesive_energy_eV_per_atom": 4.04, "band_gap_eV": 0.0, "states_at_fermi_level_per_eV_per_atom": 0.22, "unenhanced_sommerfeld_coefficient_mJ_per_K2_per_mol_of_atoms": 0.51, "density_g_per_cm3": 5.13, "volume_Å3_per_atom": 14.36, "magnetic_order": "ferromagnetic", "kind_of_order_is_decided_in_this_method": false, "net_moment_μB_per_formula_unit": 1.0, "dimensions_of_bonding": 3, "is_polar": false, "nearest_neighbours_Å": {"Ca–F": 2.18, "Ag–F": 2.31}, "neighbours": {"Ag1": "9 F (6 at 2.54 and 3 at 2.75 Å)", "Ag2": "7 F (2 at 2.31, 1 at 2.32 and 4 at 2.56 Å)", "Ca": "6 F (2 at 2.18, 2 at 2.22 and 2 at 2.41 Å) [CaF₆ octahedron, uneven bonds, angles 73 to 115°; 2 more F at 3.07 Å]", "F1": "2 Ca at 2.18 Å and 3 Ag (1 at 2.32 and 2 at 2.75 Å)", "F2": "2 Ag at 2.31 Å and 2 Ca at 2.41 Å", "F3": "1 Ca at 2.22 Å and 4 Ag (2 at 2.54 and 2 at 2.56 Å)"}, "shortest_distances_of_other_pairs_Å": {"Ag–Ag": 3.5, "Ag–Ca": 3.56, "Ca–Ca": 3.68}, "lowest_mixture_of_other_formulas": [{"formula": "AgF", "space_group": "P6_3/mmc", "share_of_atoms": 0.4, "formation_energy_eV_per_atom": -1.159, "structure_is_from": "our own calculations"}, {"formula": "CaF2", "space_group": "Fm-3m", "share_of_atoms": 0.3, "formation_energy_eV_per_atom": -4.245, "structure_is_from": "the Materials Project"}, {"formula": "CaAgF4", "space_group": "I4/mcm", "share_of_atoms": 0.3, "formation_energy_eV_per_atom": -2.798, "structure_is_by_analogy": true}], "energy_above_that_mixture_meV_per_atom": 91}, "structure": {"cell": {"a": 9.497, "c": 3.675}, "sites": [["Ag", "2c", "1/3", "2/3", 0], ["Ag", "3f", 0.2715, 0, 0], ["Ca", "3g", 0.6398, 0, 0.5], ["F", "3f", 0.5163, 0, 0], ["F", "3f", 0.8039, 0, 0], ["F", "6k", 0.1906, 0.4571, 0.5]], "relaxed_in": "r²SCAN", "before_relaxation": {"source": "a calculated one from the Alexandria database", "space_group": "P-62m", "cell": {"a": 9.862, "c": 3.625}, "sites": [["Ag", "2c", "1/3", "2/3", 0], ["Ag", "3f", 0.2742, 0, 0], ["Ca", "3g", 0.6469, 0, 0.5], ["F", "3f", 0.5177, 0, 0], ["F", "3f", 0.8028, 0, 0], ["F", "6k", 0.1972, 0.4581, 0.5]]}}, "notes_on_the_results": {"notes": ["The states at the Fermi level are averaged over about 0.1 eV. Its bands overlap so little that this average may be what gives it most of them, so they and the Sommerfeld coefficient are only rough.", "Another state ties with parallel spins, which are shown by convention.", "Through its 9 F, Ag1 shares faces with 5 Ag, edges with 6 Ca, and corners with 9 Ag. Through its 7 F, Ag2 shares faces with 2 Ag, edges with 2 Ag and 4 Ca, and corners with 6 Ag and 2 Ca. Through its 6 F, Ca shares edges with 8 Ag and 2 Ca, and corners with 2 Ag.", "The AgF in the mixture lies 20 meV per atom below a measured form, which is in space group Fm-3m (COD 9008598).", "The magnetic order is undecided, since the lowest states are too close to rank with confidence.", "Any gap is under 0.05 eV, as the valence and conduction bands touch or nearly do."]}, "run_times": {"relaxation_and_ground_state": ["The learned potential PET-MAD, first guess at the structure, which DFT may not use (20 atoms): 12 s on 4 vCPUs (AMD EPYC).", "r²SCAN single point, 4 runs (20 atoms): from 14 s (144 k-points, light settings) to 41 s (144 k-points, spin-polarised, light settings) on 4 vCPUs (AMD EPYC), summing to 2.1 min.", "r²SCAN single point, 10 runs (spin-polarised): from 13 s (20 atoms, 160 k-points, light settings) to 2.1 min (40 atoms, 324 k-points) on 16 vCPUs (AMD EPYC), summing to 6.3 min.", "r²SCAN relaxation (20 atoms, 160 k-points, spin-polarised, 7 steps): 37 s on 16 vCPUs (AMD EPYC).", "r²SCAN single point with band energies, 3 runs (20 atoms, 648 k-points, spin-polarised): from 45 s (bands at 12 k-points) to 1.9 min (bands at 260 k-points) on 16 vCPUs (AMD EPYC), summing to 3.8 min.", "Together these used 3.0 vCPU-hours."]}}